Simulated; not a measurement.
{"formula": "Fe5Si", "space_group": "P-3m1", "property": "phonon spectrum", "method": {"name": "harmonic phonons by finite displacements in r²SCAN", "program": "The DFT code for the forces and phonopy 4.13 for the interpolation, with our own scripts for the force constants and sums", "known_error": "In our tests on crystals that r²SCAN makes magnetic metals, the highest optical frequency at Γ, without any longitudinal shift, was typically 4% from the measured one and at worst 19% (12 crystals), but it gave a stable ferromagnet (hcp Co) a large imaginary mode in two programs."}, "notes": ["The force constants are from frozen waves at 13 distinct wavevectors, on a superlattice that is at least 16 Å across.", "The electrons are smeared by 0.15 eV, which weakens any anomaly that comes from the Fermi surface.", "The sums over the modes are given whether or not the crystal survives to each temperature, and leave out anharmonicity, thermal expansion, the electrons' part and the spins' part.", "The k-points can move a metal's low modes far: in our tests a denser mesh raised one by half in one metal, and made a large imaginary one real in another.", "An instability that the Fermi surface causes between the calculated wavevectors could be missed, as could a weak one to a uniform strain.", "The Debye temperature is that of a Debye spectrum with the same mean frequency, and can lie far from the usual one, which rests on the sound waves.", "The dispersion's lines are in the reciprocal axes of the conventional cell, and run from Γ up to the wave that doubles the primitive cell. A point with * is interpolated, which is least sure for the lowest branches, and can make a real mode imaginary.", "The remaining notes are on the crystal's structure and ground state.", "r²SCAN puts the magnetic metals Cr, Fe and Co too low in energy beside many of their compounds, so one that has been made can seem unstable, most of all where that element is among its competing phases.", "r²SCAN can give a metal moments that are too large, or that the real one lacks, and can choose the wrong order."], "values": {"has_imaginary_modes": false, "highest_frequency_cm-1": 369, "optical_frequencies_at_gamma_cm-1": [160, 190, 190, 198, 200, 200, 281, 285, 285, 287, 287, 301, 337, 337, 353], "frequencies_at_zone_boundary_cm-1": {"A": [94, 94, 109, 109, 208, 209, 240, 242, 242, 261, 261, 261, 269, 290, 302, 302, 332, 332], "M": [118, 130, 145, 148, 158, 184, 208, 227, 239, 252, 264, 274, 280, 280, 300, 310, 347, 366], "L": [142, 146, 183, 191, 193, 213, 222, 223, 224, 228, 259, 264, 276, 285, 297, 305, 318, 339]}, "dispersion_cm-1": {"(ζ, 0, 0)": {"ζ = 0": [0, 0, 0, 160, 190, 190, 198, 200, 200, 281, 285, 285, 287, 287, 301, 337, 337, 353], "ζ = 1/8*": [29, 40, 76, 157, 176, 178, 195, 213, 216, 267, 269, 283, 298, 300, 302, 331, 337, 355], "ζ = 1/4": [60, 84, 141, 153, 161, 175, 186, 226, 231, 248, 257, 281, 295, 303, 304, 325, 339, 359], "ζ = 3/8*": [94, 127, 138, 149, 161, 189, 210, 215, 235, 252, 257, 258, 294, 298, 303, 313, 344, 363], "ζ = 1/2": [118, 130, 145, 148, 158, 184, 208, 227, 239, 252, 264, 274, 280, 280, 300, 310, 347, 366]}, "(ζ, ζ, 0)": {"ζ = 0": [0, 0, 0, 160, 190, 190, 198, 200, 200, 281, 285, 285, 287, 287, 301, 337, 337, 353], "ζ = 1/6*": [48, 111, 146, 160, 166, 175, 180, 227, 235, 247, 251, 278, 291, 297, 309, 326, 338, 361], "ζ = 1/4": [82, 130, 147, 166, 173, 175, 222, 223, 236, 239, 255, 256, 281, 306, 310, 320, 332, 366], "ζ = 1/3*": [102, 124, 124, 188, 188, 207, 207, 209, 210, 252, 252, 278, 292, 298, 298, 323, 323, 369], "ζ = 1/2": [118, 130, 145, 148, 158, 184, 208, 227, 239, 252, 264, 274, 280, 280, 300, 310, 347, 366]}, "(0, 0, ζ)": {"ζ = 0": [0, 0, 0, 160, 190, 190, 198, 200, 200, 281, 285, 285, 287, 287, 301, 337, 337, 353], "ζ = 1/8*": [24, 24, 59, 173, 176, 176, 204, 212, 212, 278, 279, 279, 292, 292, 298, 337, 337, 348], "ζ = 1/4": [48, 48, 115, 154, 154, 201, 219, 225, 225, 267, 273, 273, 291, 297, 297, 333, 336, 336], "ζ = 3/8*": [73, 73, 130, 130, 166, 226, 235, 236, 236, 250, 266, 266, 280, 301, 301, 308, 333, 333], "ζ = 1/2": [94, 94, 109, 109, 208, 209, 240, 242, 242, 261, 261, 261, 269, 290, 302, 302, 332, 332]}}, "density_of_states": {"bin_width_cm-1": 20, "percent_of_modes": [0, 0, 1, 1, 2, 2, 4, 7, 8, 8, 8, 10, 9, 8, 11, 9, 8, 3, 1]}, "mean_frequency_cm-1": 235, "mean_frequency_by_element_cm-1": {"Fe": 229, "Si": 264}, "debye_temperature_of_the_mean_frequency_K": 450, "widest_gap_cm-1": 0, "zero_point_energy_meV_per_atom": 43.7, "vibrational_free_energy_meV_per_atom": {"50 K": 44, "100 K": 42, "200 K": 31, "298 K": 10, "600 K": -96, "1000 K": -294}, "vibrational_entropy_J_per_K_mol_atoms": {"50 K": 1.0, "100 K": 5.5, "200 K": 16.3, "298 K": 24.7, "600 K": 41.1, "1000 K": 53.6}, "isochoric_heat_capacity_J_per_K_mol_atoms": {"50 K": 2.8, "100 K": 10.9, "200 K": 19.6, "298 K": 22.3, "600 K": 24.2, "1000 K": 24.7}, "isochoric_specific_heat_at_298_K_J_per_g_K": 0.435, "mean_on_site_force_constant_N_per_m": {"Fe": 188, "Si": 126}, "rms_displacement_along_one_axis_at_298_K_Å": {"Fe": 0.068, "Si": 0.083}, "rms_displacement_along_one_axis_at_0_K_Å": {"Fe": 0.039, "Si": 0.051}, "rms_displacement_by_axis_at_298_K_Å": {"Fe": {"c": 0.067, "perpendicular to c": 0.069}, "Si": {"c": 0.081, "perpendicular to c": 0.084}}}, "structure": {"cell": {"a": 4.006, "c": 4.949}, "sites": [["Fe", "1a", 0, 0, 0], ["Fe", "2d", "1/3", "2/3", 0.1762], ["Fe", "2d", "1/3", "2/3", 0.6751], ["Si", "1b", 0, 0, 0.5]], "relaxed_in": "r²SCAN", "starting_structure": "a calculated one from the Alexandria database"}, "ground_state": {"method": "r²SCAN", "program": "dft", "energy_above_hull_meV_per_atom": 1, "magnetic_order": "ferromagnetic"}, "notes_on_the_results": {"notes": ["The zone's boundary is listed only where a wave doubles the cell. The softest mode there has 100% of its kinetic energy on Fe, and moves the atoms mostly perpendicular to c. Fe moves furthest.", "The spectrum has no gap wider than 6 cm⁻¹.", "The forces are those of its calculated ferromagnetic order at 0 K."]}, "run_times": {"this_property": ["r²SCAN single point (6 atoms, 1,152 k-points, spin-polarised): 64 s on 4 vCPUs (Intel Xeon).", "r²SCAN single point, 77 runs (spin-polarised): from 19 s (6 atoms, 1,152 k-points) to 7.2 min (24 atoms, 288 k-points) on 16 vCPUs, summing to 4.5 h.", "phonopy, phonon spectrum and thermal properties from given force constants (6 atoms): 3 s on 4 vCPUs (AMD EPYC).", "phonopy, phonon density of states from given force constants (6 atoms): 2 s on 4 vCPUs (AMD EPYC).", "phonopy, phonon dispersion from given force constants (6 atoms): 2 s on 4 vCPUs (AMD EPYC).", "Together these used 72 vCPU-hours."]}}